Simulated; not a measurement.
{"formula": "ScMg3Zn8", "space_group": "P3m1", "property": "plasma frequency and Fermi velocity", "method": {"name": "r²SCAN", "program": "The DFT code and BoltzTraP2 26.3.1", "known_error": "In our tests on 28 metals, its plasma frequencies missed the measured ones by 13% in the median and were mostly too high, most of all in the magnets Fe and FeSn, at 1.7 and 2.6 times the measured."}, "notes": ["BoltzTraP2 interpolated the bands from 949 irreducible k-points. The sums over the Fermi surface are at 300 K, without spin–orbit coupling. The plasma frequency is Drude's, unscreened. All electrons are taken to have one mean free path λ, which isn't calculated. Correlations that make electrons heavier are left out."], "values": {"plasma_frequency_eV": 4.32, "rms_fermi_velocity_1e5_m_per_s": 6.19, "resistivity_times_mean_free_path_1e-16_ohm_m2": 17.1, "lowest_plasma_frequency_eV": 3.97, "highest_plasma_frequency_eV": 4.49, "resistivity_times_mean_free_path_along_best_axis_1e-16_ohm_m2": 16.2, "resistivity_times_mean_free_path_along_worst_axis_1e-16_ohm_m2": 19.3}, "structure": {"cell": {"a": 5.145, "c": 8.444}, "sites": [["Sc", "1a", 0, 0, 0], ["Mg", "1a", 0, 0, 0.3729], ["Mg", "1b", "1/3", "2/3", 0.4994], ["Mg", "1b", "1/3", "2/3", 0.8748], ["Zn", "1c", "2/3", "1/3", 0.4445], ["Zn", "1c", "2/3", "1/3", 0.9413], ["Zn", "3d", 0.4975, 0.5025, 0.1906], ["Zn", "3d", 0.8367, 0.1633, 0.6901]], "relaxed_in": "r²SCAN", "starting_structure": "a calculated one from the Materials Project"}, "ground_state": {"method": "r²SCAN", "program": "dft", "energy_above_hull_meV_per_atom": 0, "magnetic_order": "none"}, "notes_on_the_results": {"notes": ["The plasma frequency is 4.49 eV in the ab plane and 3.97 along c, with a root mean square of 4.32. On their own k-mesh, these sums have 0.30 states per eV and atom at the Fermi level.", "The resistivity times λ is 16.2 × 10⁻¹⁶ Ω m² in the ab plane and 19.3 along c, with a harmonic mean of 17.1."]}, "run_times": {"this_property": ["r²SCAN single point with band energies (12 atoms, 288 k-points, bands at 54 k-points): 29 s on 4 vCPUs (AMD EPYC).", "r²SCAN single point with band energies, 6 runs (12 atoms, 288 k-points): from 17 s (bands at 147 k-points) to 47 s (bands at 949 k-points) on 16 vCPUs (AMD EPYC), summing to 3.0 min.", "BoltzTraP2, band interpolation and Boltzmann transport, 4 runs (12 atoms, 6 bands): from 6 s (54 irreducible k-points) to 17 s (949 irreducible k-points) on 4 vCPUs (AMD EPYC), summing to 38 s.", "Together these used 52 vCPU-minutes."]}}